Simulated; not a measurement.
{"formula": "CsErZnTe3", "space_group": "Cmcm", "property": "relaxed structure and ground state", "method": {"name": "PBE", "program": "VASP 6.6.1", "in_general": "The crystal is relaxed with density functional theory in VASP, a plane-wave PAW code, using PBE, a GGA functional, with spin. DFT starts from a learned potential's guess (PET-MAD or PET-OMat) where that lies near the starting structure, and from the starting structure too where the guess goes far. A few collinear magnetic orders are tried wherever a moment survives, and the relaxation keeps the starting symmetry unless such an order lowers it. All this is at 0 K, for perfectly ordered crystals, without zero-point energy, spin–orbit coupling, a Hubbard U or long-range dispersion forces. VASP gives the energies, forces and stresses, and our own optimiser moves the atoms and the cell, with the stress corrected for the finite cutoff.", "caveats": ["Holding 4f in the core can leave false steps in formation energy against La and Lu, which keep it in the valence. We haven't measured them in PBE. A frozen 4f shell overstates the lanthanides' contraction. In our r²SCAN tests against measured cells, insulators' volumes were typically 2% too large with Pr or Nd and 1 to 2% too small with Dy to Tm, against 0.5% too large with Y, La or Lu.", "Spin–orbit coupling, which is left out, may narrow this gap. In our tests on 257 tellurides, pooled over methods from PBE and r²SCAN to hybrids and G₀W₀, it took 0.2 eV off the gap in the median, and up to 0.6.", "Our PAW files hold the 4f electrons of Er in the core, as those of a trivalent ion, so its 4f moments and levels are left out unless a method treats that shell by name."]}, "notes": ["Er is calculated as trivalent, with its 4f electrons held in the core, so their moment and levels are left out.", "Holding 4f in the core can leave false steps in formation energy against La and Lu, which keep it in the valence. We haven't measured them in PBE. A frozen 4f shell overstates the lanthanides' contraction. In our r²SCAN tests against measured cells, insulators' volumes were typically 2% too large with Pr or Nd and 1 to 2% too small with Dy to Tm, against 0.5% too large with Y, La or Lu."], "structure": {"cell": {"a": 4.415, "b": 17.347, "c": 11.668}, "sites": [["Cs", "4c", 0, 0.2517, 0.25], ["Er", "4a", 0, 0, 0], ["Zn", "4c", 0, 0.5354, 0.25], ["Te", "4c", 0, 0.9398, 0.25], ["Te", "8f", 0, 0.3826, 0.5575]], "relaxed_in": "PBE", "starting_structure": "a measured one from the Crystallography Open Database", "before_relaxation": {"space_group": "Cmcm", "cell": {"a": 4.36, "b": 16.706, "c": 11.534}, "sites": [["Cs", "4c", 0, 0.2552, 0.25], ["Er", "4a", 0, 0, 0], ["Zn", "4c", 0, 0.5398, 0.25], ["Te", "4c", 0, 0.9412, 0.25], ["Te", "8f", 0, 0.3779, 0.5552]]}}, "values": {"volume_Å3_per_atom": 37.23, "density_g_per_cm3": 5.56, "formation_energy_eV_per_atom": -1.096, "band_gap_eV": 1.39, "least_direct_gap_eV": 1.39, "magnetic_order_without_4f_moments": "none"}, "measured": ["Measured at 153 K: a = 4.360 Å, b = 16.706 Å and c = 11.534 Å (Yao et al., Inorganic Chemistry, 2004; COD 4312036). The relaxed volume is 6.4% larger. In the measured cell, the relaxed fractional coordinates put every atom within 0.09 Å of its measured place."], "notes_on_the_results": {"notes": ["Relaxed CsErZnTe₃: space group Cmcm, 12 atoms in the primitive cell, 37.23 Å³ per atom, 5.56 g/cm³", "Neighbours: Cs has 8 Te (4 at 3.92, 2 at 3.94 and 2 at 4.25 Å). Er has 6 Te (4 at 3.08 and 2 at 3.10 Å) [ErTe₆ octahedron]. Zn has 4 Te (2 at 2.66 and 2 at 2.76 Å) [ZnTe₄ tetrahedron, angles 106 to 115°]. Te1 has 2 Zn at 2.76 Å (106° apart), 2 Er at 3.10 Å and 2 Cs at 3.94 Å. Te2 has 1 Zn at 2.66 Å, 2 Er at 3.08 Å and 3 Cs (2 at 3.92 and 1 at 4.25 Å). The shortest Er–Zn distance is 3.71 Å.", "Formation energy: −1.096 eV per atom, from bcc Cs (space group Im-3m), hcp Er (space group P6_3/mmc), hcp Zn (space group P6_3/mmc) and trigonal Te (space group P3_121).", "Magnetism: no moments survive from a start with parallel spins. Er's 4f moment is left out, since its 4f electrons are held in the core.", "Band gap (PBE): 1.39 eV, direct, at Γ. Spin–orbit coupling, which is left out, may narrow this gap. In our tests on 257 tellurides, pooled over methods from PBE and r²SCAN to hybrids and G₀W₀, it took 0.2 eV off the gap in the median, and up to 0.6."]}, "run_times": {"this_calculation": ["VASP, PBE single point (12 atoms, 20 k-points, spin-polarised, light settings): 59 s on 16 vCPUs (AMD EPYC).", "The learned potential PET-OMat, finite-difference Hessian to precondition DFT's relaxation, 2 runs (12 atoms): 10 to 11 s each on 4 vCPUs (Intel Xeon).", "VASP, PBE relaxation, 2 runs (12 atoms): 3.0 min (81 k-points, 3 steps) and 3.0 min (20 k-points, 4 steps) on 16 vCPUs.", "VASP, PBE single point with band energies (12 atoms, 24 k-points, bands at 52 k-points): 2.5 min on 16 vCPUs (Intel Xeon).", "Together these used 2.6 vCPU-hours."]}}